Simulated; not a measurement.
{"formula": "Mg6CuIn", "space_group": "I4/mmm", "property": "relaxed structure and formation energy", "method": {"name": "r²SCAN", "program": "dft", "known_error": "On alloys and other crystals with few anions or none in our tests, it missed measured formation enthalpies by 0.05 eV per atom and volumes by 1.5% on average. Its competing phases and elements may have used any of our builds. Put on one zero, their energies agreed within 0.13 meV per atom in nine of ten, but about one magnetic run in fifty ended in another state."}, "notes": ["A learned potential took the relaxation's first steps, and DFT finished it. No distortion of lower symmetry was looked for, except any that an order of spins or orbitals brings, so the crystal may be unstable against one.", "The hull is built from a list of measured and predicted phases of these elements, in the same method. Most of those were relaxed by a learned potential and then loosely by DFT, which in a few left the potential's cell as it was.", "In our tests the cohesive energies of 22 transition metals missed by 0.4 eV per atom on average, and a compound carries its elements' errors in proportion.", "The states at the Fermi level are averaged over about 0.1 eV.", "A label such as Mg1 counts that element's sites, in the structure's order.", "The formation energy is relative to hcp Mg, fcc Cu and tetragonal In.", "Our list of phases has no other structure of this formula, so none was compared."], "values": {"formation_energy_eV_per_atom": -0.005, "energy_above_hull_meV_per_atom": 86, "cohesive_energy_eV_per_atom": 2.07, "band_gap_eV": 0.0, "states_at_fermi_level_per_eV_per_atom": 0.36, "unenhanced_sommerfeld_coefficient_mJ_per_K2_per_mol_of_atoms": 0.85, "density_g_per_cm3": 3.25, "volume_Å3_per_atom": 20.7, "magnetic_order": "none", "dimensions_of_bonding": 3, "is_polar": false, "nearest_neighbours_Å": {"Mg–Cu": 2.92, "Mg–In": 2.92, "Mg–Mg": 3.13}, "neighbours": {"Mg1": "12 Mg (4 at 3.13, 4 at 3.19 and 4 at 3.21 Å) [cuboctahedron]", "Mg2": "2 Cu at 2.92 Å, 2 In at 2.92 Å and 8 Mg (4 at 3.13, 2 at 3.19 and 2 at 3.21 Å) [cuboctahedron]", "Cu": "8 Mg at 2.92 Å and 4 In at 3.13 Å [cuboctahedron]", "In": "8 Mg at 2.92 Å and 4 Cu at 3.13 Å [cuboctahedron]"}, "lowest_mixture_of_other_formulas": [{"formula": "Mg3In", "space_group": "Pm-3m", "share_of_atoms": 0.5, "formation_energy_eV_per_atom": -0.111, "structure_is_from": "the Materials Project"}, {"formula": "Mg2Cu", "space_group": "Fddd", "share_of_atoms": 0.375, "formation_energy_eV_per_atom": -0.095, "structure_is_from": "the Materials Project"}, {"formula": "Mg", "share_of_atoms": 0.125}], "energy_above_that_mixture_meV_per_atom": 86}, "structure": {"cell": {"a": 4.431, "c": 16.87}, "sites": [["Mg", "4e", 0, 0, 0.2494], ["Mg", "8g", 0, 0.5, 0.113], ["Cu", "2a", 0, 0, 0], ["In", "2b", 0, 0, 0.5]], "relaxed_in": "r²SCAN", "before_relaxation": {"source": "a calculated one from the Alexandria database", "space_group": "I4/mmm", "cell": {"a": 4.394, "c": 17.487}, "sites": [["Mg", "4e", 0, 0, 0.2494], ["Mg", "8g", 0, 0.5, 0.1148], ["Cu", "2a", 0, 0, 0], ["In", "2b", 0, 0, 0.5]]}}, "notes_on_the_results": {"notes": ["No moments survive from a start with parallel spins."]}, "run_times": {"relaxation_and_ground_state": ["The learned potential PET-MAD, first guess at the structure, which DFT may not use (8 atoms): 12 s on 4 vCPUs (Intel Xeon).", "r²SCAN single point, 4 runs (8 atoms): from 6 s (243 k-points, light settings) to 11 s (512 k-points) on 4 vCPUs (AMD EPYC), summing to 34 s.", "r²SCAN relaxation (8 atoms, 243 k-points, 5 steps): 16 s on 4 vCPUs (AMD EPYC).", "r²SCAN single point with band energies (8 atoms, 400 k-points, bands at 157 k-points): 9 s on 16 vCPUs (AMD EPYC).", "Together these used 6.5 vCPU-minutes."]}}